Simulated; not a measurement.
{"material": "amorphous SiO₂/largely crystalline HfO₂ with an oxide layer of 75% Nb and 25% Ba", "family": "dipole layers between amorphous silica and largely crystalline hafnia", "design": {"dopant": "Nb", "codopant": "Ba", "share": 25}, "added_cations_1e14_per_cm2": {"Ba": 1.81, "Nb": 5.44}, "method": "Learned potentials made this structure. NEP89 quenched the two films, and PET-MAD relaxed them, and then, with every mass set to 25 u, melted the middle of the stack at 5000 K, held it at 3200 K for 4.5 ps, cooled it to 1400 K in 9 ps and then to 100 K, and relaxed it. r²SCAN at 500 eV (PAW, Γ point, dipole correction) then relaxed it for up to 12 steps, towards 0.12 eV/Å. Atoms tagged 0 stayed where the potentials put them, and those tagged 2 moved as one body. The undoped stacks' and crystalline oxides' values were calculated beforehand in the DFT code, with the same PAW files. A threshold shift is the vacuum step of a blank, which is the same stack with a layer of HfO₂, less this stack's.", "check_against_measurements": "This method missed its check: for six elements, differences between mean shifts were 0.32 V off, where 0.25 was allowed and predicting no change gives 0.44. That supports a large change's direction, and not its size. The other quantities are unchecked. No measured shift was compared for Ba. No measured shift was compared for Nb.", "limits": "There is no silicon channel, gate metal or fixed charge, and the layer was put at the interface by hand. The potentials have no explicit long-range electrostatics. PET-MAD's energies favour large dipoles more than r²SCAN's do, so it probably exaggerates differences between layers. The slab's free faces can set its gap. The melt's height is fixed by an assumed volume for each oxide, which the added thickness mostly repeats.", "note": "This is one small glass. Its step scatters from glass to glass by 0.6 to 1.2 V, depending on the layer, so only the mean of many is a prediction. A state's shares are as the DFT code divides it among the atoms, and another division would give other shares.", "zero_of_the_shifts": "The blank only adds HfO₂ to HfO₂, which should shift nothing, yet its vacuum step lies 0.26 ± 0.05 V from that of the stack with no layer, for an unknown cause. So the zero of these shifts is unsure by about that much, and those from the blank were mostly more negative than the measured ones.", "threshold_shift_of_all_cells_V": {"mean": -0.672, "standard_error": 0.066, "cells": 127, "mean_from_the_stack_with_no_layer": -0.406}, "r2SCAN": {"vacuum_step_hafnia_less_silica_eV": -1.184, "slab_gap_eV": 3.827, "highest_filled_state_shares": {"O": 0.95, "Si": 0.01, "Hf": 0.02, "Ba": 0.0, "Nb": 0.01}, "lowest_empty_state_shares": {"O": 0.32, "Si": 0.0, "Hf": 0.03, "Ba": 0.0, "Nb": 0.65}, "threshold_shift_V": -0.435, "largest_force_left_eV_per_angstrom": 0.063, "dopants": {"Ba": {"effective_coordination_number": 7.03, "oxygen_bond_angstrom": 2.793, "share_of_its_oxygens_on_Si": 0.43, "share_of_its_oxygens_on_Hf": 0.36}, "Nb": {"effective_coordination_number": 4.49, "oxygen_bond_angstrom": 1.924, "share_of_its_oxygens_on_Si": 0.32, "share_of_its_oxygens_on_Hf": 0.36}}, "Si_O_Si_bridges": 43, "oxygens_on_one_Si": 10, "O_O_bonds": 0}, "structure_from_the_learned_potentials": {"cell_angstrom": [10.5, 10.5, 30.0], "elements": "O O O O O O Si Si O Si Si O Si Si O O O Si O O O O O Si O Si O O O O O O Si O O Si Si Si O Si O O O O Si O O O Si O O Si Si Si O Si O O O Si O Si O O O Si O O O Si O O O Hf O Hf O O Hf O O O O O Hf Hf O O O O O O Hf O Hf O O O O Hf O O O O O O Hf Hf Hf Hf O O Hf O O O Hf Hf O O O Hf O O O Hf Hf Hf O Hf O O O Hf Hf O O Hf O O O O O Hf O O O O O Ba O O Nb Nb O O O Nb O Nb O Ba O O O Nb Nb O O", "tags": "0100101101011100000011111000011001011101100101010000111000100011111111112112211222121222121121121111222111121211222221222121222221211211121121111111111111111111111111111", "positions_angstrom": [[6.141, 8.973, 7.486], [10.463, 2.893, 12.294], [9.391, 1.949, 9.245], [10.166, 5.298, 6.44], [0.723, 7.686, 10.113], [6.963, 2.756, 8.598], [8.35, 3.199, 9.321], [1.299, 7.456, 14.133], [1.742, 6.793, 5.668], [4.424, 8.825, 10.691], [8.683, 5.002, 7.046], [8.96, 0.761, 11.35], [8.981, 2.309, 11.938], [3.244, 9.585, 13.313], [5.403, 3.307, 6.64], [3.148, 7.397, 7.844], [1.824, 9.548, 8.169], [3.17, 6.574, 6.44], [3.683, 3.306, 8.618], [4.172, 9.455, 9.235], [5.771, 9.414, 11.413], [8.083, 2.526, 13.265], [8.953, 6.818, 11.269], [3.424, 3.352, 10.207], [4.585, 7.246, 10.427], [0.199, 6.823, 6.19], [8.494, 9.266, 6.762], [4.538, 7.1, 5.711], [6.724, 8.22, 5.19], [1.823, 3.391, 10.47], [1.51, 3.793, 15.632], [7.877, 6.436, 6.824], [0.592, 8.653, 8.756], [0.627, 5.374, 11.626], [10.077, 9.801, 9.239], [9.042, 0.435, 9.726], [0.078, 6.887, 11.395], [6.171, 8.906, 12.911], [7.638, 0.006, 9.0], [7.563, 6.276, 11.901], [4.734, 8.979, 13.79], [3.407, 5.007, 6.691], [8.854, 4.558, 8.619], [2.328, 6.224, 13.931], [5.357, 8.448, 6.129], [7.844, 5.112, 13.016], [4.016, 9.436, 6.471], [4.139, 3.122, 14.832], [8.147, 7.855, 5.98], [7.968, 3.675, 6.36], [6.979, 1.038, 6.652], [7.304, 10.127, 7.473], [1.22, 3.879, 11.888], [5.157, 5.778, 10.093], [7.107, 9.571, 14.038], [4.506, 4.257, 7.607], [0.11, 7.644, 7.592], [5.345, 5.358, 8.52], [6.75, 7.417, 12.697], [3.329, 9.028, 7.919], [9.567, 7.525, 5.212], [6.842, 2.643, 6.988], [8.226, 3.348, 10.914], [0.384, 7.095, 15.458], [3.197, 9.123, 11.737], [0.858, 6.613, 17.017], [4.071, 4.764, 10.704], [2.139, 8.843, 14.263], [6.65, 5.708, 10.704], [6.985, 3.746, 13.417], [0.362, 7.628, 12.823], [4.02, 2.131, 11.08], [10.397, 3.572, 24.808], [3.608, 9.404, 19.398], [8.538, 8.142, 19.12], [10.396, 10.262, 23.282], [5.146, 9.144, 22.995], [6.729, 5.299, 20.906], [5.122, 6.601, 20.651], [5.145, 6.422, 22.796], [5.146, 3.892, 22.986], [6.894, 3.573, 24.805], [3.872, 3.325, 17.401], [8.646, 9.147, 22.99], [5.192, 1.582, 20.738], [6.896, 5.011, 23.276], [10.398, 6.378, 24.748], [10.394, 1.129, 24.759], [8.683, 5.21, 19.309], [1.645, 9.142, 22.991], [10.403, 5.301, 21.142], [6.329, 4.996, 17.609], [1.645, 7.67, 24.38], [3.473, 5.285, 21.177], [3.288, 3.933, 19.305], [8.647, 3.897, 22.994], [1.564, 2.721, 18.927], [1.785, 10.335, 19.161], [5.674, 7.975, 16.341], [6.902, 9.287, 19.631], [5.153, 1.171, 22.798], [8.646, 6.424, 22.793], [3.393, 8.818, 24.81], [6.876, 0.04, 21.219], [5.332, 8.05, 19.063], [4.598, 0.228, 16.038], [7.124, 3.876, 19.202], [1.646, 2.423, 24.384], [8.656, 6.718, 20.642], [5.145, 7.671, 24.382], [8.937, 2.676, 18.772], [5.207, 3.326, 19.625], [10.398, 5.009, 23.276], [3.396, 6.376, 24.752], [1.65, 6.419, 22.794], [10.394, 8.819, 24.807], [3.396, 10.256, 23.282], [10.299, 9.315, 19.124], [6.895, 6.379, 24.751], [6.896, 8.82, 24.808], [8.647, 1.177, 22.799], [1.629, 1.353, 20.611], [1.648, 3.89, 22.99], [2.427, 6.178, 16.693], [3.397, 3.57, 24.807], [3.397, 5.008, 23.277], [8.645, 7.674, 24.378], [5.147, 2.425, 24.381], [3.398, 1.128, 24.751], [8.8, 1.451, 20.754], [1.642, 1.17, 22.801], [6.885, 7.82, 21.033], [0.685, 7.852, 18.031], [6.896, 10.262, 23.283], [10.488, 4.154, 19.333], [10.41, 0.011, 21.029], [1.69, 5.294, 19.31], [8.646, 2.424, 24.385], [3.441, 0.056, 21.159], [7.126, 2.526, 20.792], [6.9, 1.13, 24.759], [8.488, 0.14, 19.247], [3.295, 8.452, 17.571], [1.643, 6.629, 20.775], [10.479, 5.307, 17.413], [9.285, 2.113, 15.934], [0.021, 7.821, 20.665], [5.627, 1.105, 13.342], [5.602, 3.69, 12.662], [2.136, 1.263, 16.431], [6.721, 2.48, 17.479], [3.005, 0.662, 13.519], [2.888, 4.666, 14.926], [8.664, 1.218, 17.318], [5.219, 0.178, 19.236], [3.288, 2.51, 20.818], [2.384, 3.756, 13.031], [4.323, 2.175, 13.007], [4.272, 5.834, 18.842], [5.994, 9.703, 15.666], [10.446, 2.622, 20.865], [9.511, 4.5, 15.176], [3.258, 7.858, 20.636], [7.356, 10.338, 16.828], [10.215, 0.144, 17.462], [4.291, 6.923, 17.263], [5.566, 3.677, 16.537], [6.813, 3.841, 15.026], [4.522, 5.489, 15.821]]}, "structure_after_r2SCAN": {"cell_angstrom": [10.5, 10.5, 30.0], "elements": "O O O O O O Si Si O Si Si O Si Si O O O Si O O O O O Si O Si O O O O O O Si O O Si Si Si O Si O O O O Si O O O Si O O Si Si Si O Si O O O Si O Si O O O Si O O O Si O O O Hf O Hf O O Hf O O O O O Hf Hf O O O O O O Hf O Hf O O O O Hf O O O O O O Hf Hf Hf Hf O O Hf O O O Hf Hf O O O Hf O O O Hf Hf Hf O Hf O O O Hf Hf O O Hf O O O O O Hf O O O O O Ba O O Nb Nb O O O Nb O Nb O Ba O O O Nb Nb O O", "tags": "0100101101011100000011111000011001011101100101010000111000100011111111112112211222121222121121121111222111121211222221222121222221211211121121111111111111111111111111111", "positions_angstrom": [[6.141, 8.973, 7.486], [10.504, 2.874, 12.276], [9.391, 1.949, 9.245], [10.166, 5.298, 6.44], [0.747, 7.681, 10.1], [6.963, 2.756, 8.598], [8.351, 3.197, 9.322], [1.378, 7.477, 14.094], [1.742, 6.793, 5.668], [4.448, 8.812, 10.677], [8.683, 5.002, 7.046], [8.982, 0.747, 11.343], [9.023, 2.293, 11.926], [3.298, 9.599, 13.295], [5.403, 3.307, 6.64], [3.148, 7.397, 7.844], [1.824, 9.548, 8.169], [3.17, 6.574, 6.44], [3.683, 3.306, 8.618], [4.172, 9.455, 9.235], [5.807, 9.395, 11.378], [8.135, 2.506, 13.256], [8.975, 6.858, 11.259], [3.442, 3.348, 10.21], [4.608, 7.234, 10.413], [0.199, 6.823, 6.19], [8.494, 9.266, 6.762], [4.538, 7.1, 5.711], [6.724, 8.22, 5.19], [1.842, 3.4, 10.46], [1.59, 3.846, 15.59], [7.877, 6.436, 6.824], [0.592, 8.653, 8.756], [0.618, 5.369, 11.62], [10.077, 9.801, 9.239], [9.045, 0.433, 9.723], [0.101, 6.891, 11.385], [6.213, 8.88, 12.868], [7.638, 0.006, 9.0], [7.594, 6.269, 11.867], [4.786, 8.988, 13.767], [3.407, 5.007, 6.691], [8.854, 4.558, 8.619], [2.431, 6.269, 13.876], [5.357, 8.448, 6.129], [7.917, 5.102, 12.964], [4.016, 9.436, 6.471], [4.207, 3.146, 14.787], [8.147, 7.855, 5.98], [7.968, 3.675, 6.36], [6.979, 1.038, 6.652], [7.304, 10.127, 7.473], [1.244, 3.884, 11.879], [5.18, 5.767, 10.093], [7.194, 9.549, 13.942], [4.506, 4.257, 7.607], [0.11, 7.644, 7.592], [5.345, 5.358, 8.52], [6.733, 7.365, 12.674], [3.329, 9.028, 7.919], [9.567, 7.525, 5.212], [6.842, 2.643, 6.988], [8.247, 3.335, 10.915], [0.487, 7.11, 15.427], [3.233, 9.12, 11.73], [1.002, 6.612, 16.966], [4.1, 4.752, 10.713], [2.19, 8.876, 14.248], [6.688, 5.693, 10.668], [7.056, 3.741, 13.37], [0.42, 7.639, 12.798], [4.038, 2.128, 11.081], [10.546, 3.571, 24.726], [3.742, 9.396, 19.301], [8.681, 8.139, 19.043], [10.544, 10.261, 23.2], [5.295, 9.143, 22.913], [6.855, 5.29, 20.827], [5.26, 6.595, 20.576], [5.294, 6.421, 22.714], [5.295, 3.891, 22.904], [7.043, 3.572, 24.723], [3.979, 3.348, 17.328], [8.794, 9.146, 22.908], [5.33, 1.566, 20.656], [7.044, 5.01, 23.194], [10.547, 6.377, 24.666], [10.542, 1.128, 24.677], [8.822, 5.201, 19.259], [1.794, 9.141, 22.909], [10.56, 5.298, 21.064], [6.47, 5.017, 17.56], [1.794, 7.669, 24.298], [3.613, 5.285, 21.1], [3.428, 3.927, 19.24], [8.796, 3.896, 22.912], [1.707, 2.714, 18.854], [1.926, 10.336, 19.074], [5.825, 8.01, 16.297], [7.038, 9.275, 19.556], [5.302, 1.17, 22.716], [8.795, 6.424, 22.711], [3.542, 8.817, 24.728], [7.02, 0.034, 21.137], [5.474, 8.036, 18.986], [4.698, 0.232, 16.012], [7.261, 3.871, 19.138], [1.795, 2.422, 24.302], [8.804, 6.723, 20.566], [5.294, 7.67, 24.3], [9.08, 2.675, 18.714], [5.344, 3.298, 19.539], [10.547, 5.008, 23.194], [3.545, 6.375, 24.67], [1.799, 6.418, 22.712], [10.543, 8.819, 24.725], [3.544, 10.256, 23.2], [10.433, 9.315, 19.042], [7.044, 6.378, 24.669], [7.045, 8.82, 24.726], [8.796, 1.176, 22.717], [1.777, 1.35, 20.528], [1.796, 3.889, 22.908], [2.562, 6.166, 16.62], [3.546, 3.569, 24.725], [3.546, 5.007, 23.195], [8.794, 7.674, 24.296], [5.296, 2.424, 24.299], [3.547, 1.127, 24.669], [8.942, 1.448, 20.667], [1.791, 1.169, 22.719], [7.031, 7.817, 20.958], [0.85, 7.836, 18.0], [7.045, 10.262, 23.201], [10.633, 4.154, 19.264], [10.542, 0.003, 20.936], [1.833, 5.289, 19.233], [8.795, 2.423, 24.303], [3.589, 0.048, 21.07], [7.267, 2.52, 20.722], [7.049, 1.129, 24.677], [8.605, 0.144, 19.145], [3.43, 8.422, 17.494], [1.783, 6.63, 20.693], [10.601, 5.321, 17.362], [9.492, 2.17, 15.908], [0.156, 7.818, 20.596], [5.686, 1.096, 13.342], [5.673, 3.681, 12.616], [2.196, 1.306, 16.328], [6.868, 2.5, 17.404], [3.068, 0.677, 13.497], [2.967, 4.713, 14.895], [8.806, 1.233, 17.238], [5.358, 0.165, 19.152], [3.427, 2.505, 20.752], [2.409, 3.79, 13.012], [4.394, 2.181, 13.003], [4.407, 5.827, 18.778], [6.096, 9.733, 15.591], [10.591, 2.611, 20.795], [9.566, 4.582, 15.144], [3.395, 7.856, 20.544], [7.496, 10.402, 16.671], [10.338, 0.122, 17.378], [4.46, 6.915, 17.199], [5.68, 3.699, 16.493], [6.899, 3.856, 14.977], [4.669, 5.503, 15.758]]}, "run_times": ["melt and quench of 2 cells with the learned potential PET-MAD, 64 runs (169 atoms): 2,236 to 5,344 s each on 4 vCPUs (AMD EPYC, Intel Xeon).", "r²SCAN relaxation, 127 runs (169 atoms): 127 to 1,087 s each on 16 vCPUs (AMD EPYC, Intel Xeon).", "HSE06 single point, 4 runs (169 atoms): 777 to 958 s each on 16 vCPUs (Intel Xeon)."]}